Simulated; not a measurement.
{"formula": "RbNdO2", "space_group": "R-3m", "property": "infrared spectrum", "method": {"name": "r²SCAN, from the harmonic vibrations at Γ and the Born charges", "program": "our DFT code", "known_error": "In our tests of r²SCAN on 200 measured infrared and Raman lines of 41 crystals, half of the frequencies were within 1.6% and nine in ten within 7%, soft ones worst, but no intensity was compared with a measurement; none of those tests used our PAW files with 4f in the core."}, "notes": ["By symmetry, the optical modes are A1g + Eg, seen in Raman spectra alone; and 2A2u + 2Eu, seen in infrared spectra alone.", "Only a few kinds of bond are examined in naming a mode's motion, so it may also stretch others.", "The lines are at their harmonic, transverse frequencies. Stability away from Γ wasn't calculated. Intensities are areas, averaged over directions and for a mole of the formula as it's written. A relative one has the largest as 100, and is null where symmetry forbids the line. Brackets give the direction of the field that is absorbed. Only the main shares of the kinetic energy are given.", "The remaining notes are on the crystal's structure and ground state.", "Nd is calculated as trivalent, with its 4f electrons held in the core, so their moment and levels are left out. Its PAW file is pslibrary's, regenerated with an added f projector that was set by agreement with VASP.", "The gap in r²SCAN is usually too narrow, but the 4f levels that are left out, above all Pr's and Tb's, can really lie inside a wide gap, and make the real one narrower still."], "values": {"infrared_active_lines": 4, "strongest_line_cm-1": 210, "its_intensity_km_per_mol": 2127, "total_intensity_km_per_mol": 2739, "highest_polar_longitudinal_frequency_cm-1": 483, "lines": [{"frequency_cm-1": 66, "symmetry": "Eu (⊥ c)", "relative_intensity": 0, "raman_active": false, "kinetic_energy": "Rb 67%, Nd 31%"}, {"frequency_cm-1": 136, "symmetry": "A2u (∥ c)", "relative_intensity": 5, "raman_active": false, "kinetic_energy": "Rb 66%, Nd 20%"}, {"frequency_cm-1": 210, "symmetry": "Eu (⊥ c)", "relative_intensity": 100, "raman_active": false, "kinetic_energy": "O 85%", "motion": "stretches Nd–O"}, {"frequency_cm-1": 306, "symmetry": "A2u (∥ c)", "relative_intensity": 24, "raman_active": false, "kinetic_energy": "O 74%, Nd 25%"}, {"frequency_cm-1": 337, "symmetry": "Eg", "relative_intensity": null, "raman_active": true, "kinetic_energy": "O 100%", "motion": "stretches Nd–O"}, {"frequency_cm-1": 446, "symmetry": "A1g", "relative_intensity": null, "raman_active": true, "kinetic_energy": "O 100%"}]}, "structure": {"cell": {"a": 3.647, "c": 19.679}, "sites": [["Rb", "3a", 0, 0, 0], ["Nd", "3b", 0, 0, 0.5], ["O", "6c", 0, 0, 0.2275]], "relaxed_in": "r²SCAN", "starting_structure": "a measured one from the Crystallography Open Database"}, "ground_state": {"method": "r²SCAN", "program": "our DFT code", "energy_above_hull_meV_per_atom": 0, "magnetic_order_without_4f_moments": "none"}, "notes_on_the_results": {"notes": ["The Born charges, as means over directions and each element's atoms, are 1.25 for Rb, 3.81 for Nd and −2.53 for O. A line's dipole needn't follow from the mean Born charges, since their principal values run from 1.07 to 1.61 for Rb and from 2.57 to 4.43 for Nd."]}, "run_times": {"this_property": ["Our DFT code, r²SCAN DFPT Γ-point phonons, permittivity and Born charges with their ground state (4 atoms, 196 k-points, 256-point k-mesh for the field's response in a reduced basis, 672-point k-mesh for the sum of the electric susceptibility): 3.3 min on 4 vCPUs (Intel Xeon)."]}}